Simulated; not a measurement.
{"formula": "Nb3Al2C", "space_group": "P4_132", "property": "shifts of the vibrations at Γ with pressure", "method": {"name": "harmonic modes at Γ, from force constants by perturbation theory in r²SCAN, in cells with 2% less and more volume, with the shape and atoms relaxed", "program": "The DFT code, with our own scripts for the modes and their slopes", "known_error": "In our only test on a metal, Sb, the slope was nearly twice the measured one, while in 14 insulators without moments, half of 62 measured slopes, all under 10 cm⁻¹ per GPa, were met within 0.4."}, "notes": ["A Grüneisen parameter is −d ln ν/d ln V, and a slope is that times the frequency over the bulk modulus, both at zero pressure and 0 K.", "In our tests, two codes' Grüneisen parameters differed by up to 0.15 for lines above 170 cm⁻¹, and mostly by up to 0.4 for those from 90 to 150, and none under 90 was compared. For a line near 90 cm⁻¹ that pressure softens fast, they were −5.9 and −4.4.", "The k-points can move a metal's low modes far: in our tests a denser mesh raised one by half in one metal, and made a large imaginary one real in another."], "caution": "Some of these results are doubtful; see the notes after them.", "structure": {"cell": {"a": 7.095}, "sites": [["Nb", "12d", 0.125, 0.2056, 0.4556], ["Al", "8c", 0.0708, 0.0708, 0.0708], ["C", "4a", 0.375, 0.375, 0.375]], "relaxed_in": "r²SCAN", "starting_structure": "a calculated one from the Materials Project"}, "values": {"highest_mode_slope_cm-1_per_GPa": 5.3, "highest_mode_gruneisen_parameter": 1.57, "least_gruneisen_parameter_of_modes_from_50_cm-1": 1.13, "modes": [{"frequency_cm-1": 143, "symmetry": "A2", "allowed_in": "neither Raman nor infrared", "gruneisen_parameter": 1.2, "slope_cm-1_per_GPa": 0.9, "kinetic_energy_and_motion": "Nb 96%"}, {"frequency_cm-1": 150, "symmetry": "T1", "allowed_in": "infrared", "gruneisen_parameter": 1.4, "slope_cm-1_per_GPa": 1.1, "kinetic_energy_and_motion": "Nb 92%"}, {"frequency_cm-1": 166, "symmetry": "E", "allowed_in": "Raman", "gruneisen_parameter": 1.5, "slope_cm-1_per_GPa": 1.2, "kinetic_energy_and_motion": "Nb 73%, Al 27%"}, {"frequency_cm-1": 169, "symmetry": "T2", "allowed_in": "Raman", "gruneisen_parameter": 1.2, "slope_cm-1_per_GPa": 1.0, "kinetic_energy_and_motion": "Nb 98%"}, {"frequency_cm-1": 174, "symmetry": "T1", "allowed_in": "infrared", "gruneisen_parameter": 1.65, "slope_cm-1_per_GPa": 1.4, "kinetic_energy_and_motion": "Nb 88%"}, {"frequency_cm-1": 177, "symmetry": "E", "allowed_in": "Raman", "gruneisen_parameter": 1.69, "slope_cm-1_per_GPa": 1.5, "kinetic_energy_and_motion": "Nb 97%"}, {"frequency_cm-1": 186, "symmetry": "T2", "allowed_in": "Raman", "gruneisen_parameter": 1.31, "slope_cm-1_per_GPa": 1.2, "kinetic_energy_and_motion": "Nb 96%"}, {"frequency_cm-1": 189, "symmetry": "E", "allowed_in": "Raman", "gruneisen_parameter": 1.99, "slope_cm-1_per_GPa": 1.9, "kinetic_energy_and_motion": "Nb 84%, Al 16%"}, {"frequency_cm-1": 199, "symmetry": "A1", "allowed_in": "Raman", "gruneisen_parameter": 1.13, "slope_cm-1_per_GPa": 1.1, "kinetic_energy_and_motion": "Nb 81%, Al 19%"}, {"frequency_cm-1": 202, "symmetry": "T1", "allowed_in": "infrared", "gruneisen_parameter": 2.06, "slope_cm-1_per_GPa": 2.1, "kinetic_energy_and_motion": "Nb 95%"}, {"frequency_cm-1": 210, "symmetry": "T1", "allowed_in": "infrared", "gruneisen_parameter": 1.3, "slope_cm-1_per_GPa": 1.4, "kinetic_energy_and_motion": "Nb 62%, Al 37%"}, {"frequency_cm-1": 222, "symmetry": "E", "allowed_in": "Raman", "gruneisen_parameter": 1.42, "slope_cm-1_per_GPa": 1.6, "kinetic_energy_and_motion": "Al 57%, Nb 42%"}, {"frequency_cm-1": 223, "symmetry": "T1", "allowed_in": "infrared", "gruneisen_parameter": 1.71, "slope_cm-1_per_GPa": 1.9, "kinetic_energy_and_motion": "Al 50%, Nb 49%"}, {"frequency_cm-1": 225, "symmetry": "A2", "allowed_in": "neither Raman nor infrared", "gruneisen_parameter": 1.64, "slope_cm-1_per_GPa": 1.9, "kinetic_energy_and_motion": "Nb 96%"}, {"frequency_cm-1": 227, "symmetry": "T2", "allowed_in": "Raman", "gruneisen_parameter": 1.33, "slope_cm-1_per_GPa": 1.5, "kinetic_energy_and_motion": "Nb 92%"}, {"frequency_cm-1": 255, "symmetry": "T2", "allowed_in": "Raman", "gruneisen_parameter": 1.78, "slope_cm-1_per_GPa": 2.3, "kinetic_energy_and_motion": "Nb 93%"}, {"frequency_cm-1": 272, "symmetry": "T1", "allowed_in": "infrared", "gruneisen_parameter": 1.76, "slope_cm-1_per_GPa": 2.4, "kinetic_energy_and_motion": "Al 87%"}, {"frequency_cm-1": 283, "symmetry": "A2", "allowed_in": "neither Raman nor infrared", "gruneisen_parameter": 1.61, "slope_cm-1_per_GPa": 2.3, "kinetic_energy_and_motion": "Al 100%"}, {"frequency_cm-1": 289, "symmetry": "T2", "allowed_in": "Raman", "gruneisen_parameter": 1.69, "slope_cm-1_per_GPa": 2.5, "kinetic_energy_and_motion": "Al 84%, Nb 16%"}, {"frequency_cm-1": 304, "symmetry": "A1", "allowed_in": "Raman", "gruneisen_parameter": 1.91, "slope_cm-1_per_GPa": 2.9, "kinetic_energy_and_motion": "Al 81%, Nb 19%"}, {"frequency_cm-1": 313, "symmetry": "T1", "allowed_in": "infrared", "gruneisen_parameter": 1.65, "slope_cm-1_per_GPa": 2.6, "kinetic_energy_and_motion": "Al 93%"}, {"frequency_cm-1": 340, "symmetry": "T2", "allowed_in": "Raman", "gruneisen_parameter": 1.46, "slope_cm-1_per_GPa": 2.5, "kinetic_energy_and_motion": "Al 99%"}, {"frequency_cm-1": 374, "symmetry": "T2", "allowed_in": "Raman", "gruneisen_parameter": 1.48, "slope_cm-1_per_GPa": 2.8, "kinetic_energy_and_motion": "Al 98%"}, {"frequency_cm-1": 377, "symmetry": "E", "allowed_in": "Raman", "gruneisen_parameter": 1.43, "slope_cm-1_per_GPa": 2.7, "kinetic_energy_and_motion": "Al 99%"}, {"frequency_cm-1": 553, "symmetry": "T1", "allowed_in": "infrared", "gruneisen_parameter": 1.61, "slope_cm-1_per_GPa": 4.5, "kinetic_energy_and_motion": "C 90%; stretches Nb–C"}, {"frequency_cm-1": 568, "symmetry": "E", "allowed_in": "Raman", "gruneisen_parameter": 1.53, "slope_cm-1_per_GPa": 4.4, "kinetic_energy_and_motion": "C 96%; stretches Nb–C"}, {"frequency_cm-1": 568, "symmetry": "T2", "allowed_in": "Raman", "gruneisen_parameter": 1.47, "slope_cm-1_per_GPa": 4.2, "kinetic_energy_and_motion": "C 97%; stretches Nb–C"}, {"frequency_cm-1": 608, "symmetry": "A2", "allowed_in": "neither Raman nor infrared", "gruneisen_parameter": 1.73, "slope_cm-1_per_GPa": 5.3, "kinetic_energy_and_motion": "C 93%; stretches Nb–C"}, {"frequency_cm-1": 666, "symmetry": "T1", "allowed_in": "infrared", "gruneisen_parameter": 1.57, "slope_cm-1_per_GPa": 5.3, "kinetic_energy_and_motion": "C 97%; stretches Nb–C"}], "bulk_modulus_GPa": 199}, "ground_state": {"method": "r²SCAN", "program": "dft", "energy_above_hull_meV_per_atom": 0, "magnetic_order": "none"}, "notes_on_the_results": {"notes": ["If it's really a metal, free electrons largely hide the infrared lines.", "A separate calculation of its harmonic spectrum, by frozen waves, found no imaginary mode at its own wavevectors."]}, "run_times": {"this_property": ["r²SCAN relaxation in a fixed cell, 3 runs (24 atoms, 256 k-points): from 19 s (3 steps) to 36 s (4 steps) on 16 vCPUs (AMD EPYC), summing to 81 s.", "r²SCAN DFPT Γ-point phonons with their ground state, 3 runs (24 atoms, 256 k-points): 27 to 28 min each on 16 vCPUs (AMD EPYC), summing to 82 min.", "Together these used 22 vCPU-hours."]}}